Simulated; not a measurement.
{"formula": "AgTaO(SeO3)2", "space_group": "Cmcm", "property": "Raman spectrum", "method": {"name": "harmonic modes at Γ, from force constants by displacements in r²SCAN+rVV10, and Born charges and Raman tensors by perturbation theory in r²SCAN, with Placzek's formula for a powder's areas at 532 nm and 300 K, off resonance", "program": "The DFT code, with our own scripts for the modes, their symmetries and their areas", "known_error": "In our tests on 40 insulators, half of 110 measured Raman lines were met within 1.4%, and nine in ten within 7%; the line of largest area was the one that is measured strongest in 8 of 10 crystals (whose spectra we took from memory), and no efficiency was set against a measured one."}, "notes": ["Strongest means of largest area. Widths aren't calculated, and a narrow line may stand taller.", "Only a few kinds of bond are examined in naming a mode's motion, so it may also stretch others.", "Wavevectors q are in the reciprocal axes of the conventional cell.", "The values leave out spin–orbit coupling.", "The remaining notes are on the crystal's structure and ground state.", "r²SCAN+rVV10 puts Cu's and Ag's filled d levels too high, so such a compound's gap is typically 0.8 to 1.5 eV too narrow, and can close.", "With spin–orbit coupling a gap in r²SCAN+rVV10 is usually too narrow, so it needn't be nearer the real one than the gap without."], "caution": "Some of these results are doubtful; see the notes after them.", "values": {"lines_allowed_by_symmetry": 27, "strongest_line_cm-1": 796, "strongest_line_percent_of_area": 20, "strongest_line_efficiency_1e-9_per_cm_per_sr": 500, "total_efficiency_1e-9_per_cm_per_sr": 2500, "lines": [{"frequency_cm-1": 48, "symmetry": "B2g", "area_percent_of_strongest": null, "kinetic_energy_and_motion": "O 94%; turns SeO₃ groups"}, {"frequency_cm-1": 74, "symmetry": "B1g", "area_percent_of_strongest": 12, "kinetic_energy_and_motion": "O 53%, Se 47%; shifts SeO₃ groups"}, {"frequency_cm-1": 117, "symmetry": "B1g", "area_percent_of_strongest": 44, "kinetic_energy_and_motion": "O 87%; turns SeO₃ groups"}, {"frequency_cm-1": 131, "symmetry": "Ag", "area_percent_of_strongest": 5, "kinetic_energy_and_motion": "Se 80%, O 20%; shifts SeO₃ groups"}, {"frequency_cm-1": 179, "symmetry": "B3g", "area_percent_of_strongest": 24, "kinetic_energy_and_motion": "Se 63%, O 37%; shifts SeO₃ groups"}, {"frequency_cm-1": 180, "symmetry": "B2g", "area_percent_of_strongest": 25, "kinetic_energy_and_motion": "Se 56%, O 44%; shifts SeO₃ groups"}, {"frequency_cm-1": 213, "symmetry": "Ag", "area_percent_of_strongest": 42, "kinetic_energy_and_motion": "Se 51%, O 49%; shifts SeO₃ groups"}, {"frequency_cm-1": 214, "symmetry": "B1g", "area_percent_of_strongest": 14, "kinetic_energy_and_motion": "Se 67%, O 33%"}, {"frequency_cm-1": 230, "symmetry": "Ag", "area_percent_of_strongest": 19, "kinetic_energy_and_motion": "O 68%, Se 32%; turns SeO₃ groups"}, {"frequency_cm-1": 255, "symmetry": "B3g", "area_percent_of_strongest": 2, "kinetic_energy_and_motion": "O 100%; turns SeO₃ groups"}, {"frequency_cm-1": 273, "symmetry": "B1g", "area_percent_of_strongest": "<1", "kinetic_energy_and_motion": "O 82%, Se 18%"}, {"frequency_cm-1": 279, "symmetry": "B2g", "area_percent_of_strongest": 26, "kinetic_energy_and_motion": "O 100%"}, {"frequency_cm-1": 360, "symmetry": "B3g", "area_percent_of_strongest": "<1", "kinetic_energy_and_motion": "O 97%; turns SeO₃ groups"}, {"frequency_cm-1": 362, "symmetry": "Ag", "area_percent_of_strongest": 27, "kinetic_energy_and_motion": "O 94%"}, {"frequency_cm-1": 368, "symmetry": "B1g", "area_percent_of_strongest": 7, "kinetic_energy_and_motion": "O 68%, Se 32%; bends SeO₃ groups"}, {"frequency_cm-1": 393, "symmetry": "B2g", "area_percent_of_strongest": 1, "kinetic_energy_and_motion": "O 68%, Se 32%"}, {"frequency_cm-1": 419, "symmetry": "B3g", "area_percent_of_strongest": 4, "kinetic_energy_and_motion": "O 74%, Se 26%; bends SeO₃ groups"}, {"frequency_cm-1": 429, "symmetry": "Ag", "area_percent_of_strongest": 20, "kinetic_energy_and_motion": "O 89%; bends SeO₃ groups"}, {"frequency_cm-1": 429, "symmetry": "B1g", "area_percent_of_strongest": 2, "kinetic_energy_and_motion": "O 100%; bends SeO₃ groups"}, {"frequency_cm-1": 481, "symmetry": "Ag", "area_percent_of_strongest": 34, "kinetic_energy_and_motion": "O 99%"}, {"frequency_cm-1": 635, "symmetry": "B2g", "area_percent_of_strongest": 25, "kinetic_energy_and_motion": "O 94%; stretches Se–O antisymmetrically"}, {"frequency_cm-1": 683, "symmetry": "B3g", "area_percent_of_strongest": 13, "kinetic_energy_and_motion": "O 95%; stretches Se–O antisymmetrically"}, {"frequency_cm-1": 686, "symmetry": "B1g", "area_percent_of_strongest": 15, "kinetic_energy_and_motion": "O 87%; stretches Se–O antisymmetrically"}, {"frequency_cm-1": 796, "symmetry": "Ag", "area_percent_of_strongest": 100, "kinetic_energy_and_motion": "O 85%, Se 15%; stretches Se–O antisymmetrically"}, {"frequency_cm-1": 862, "symmetry": "B1g", "area_percent_of_strongest": "<1", "kinetic_energy_and_motion": "O 90%; stretches Se–O"}, {"frequency_cm-1": 879, "symmetry": "Ag", "area_percent_of_strongest": 41, "kinetic_energy_and_motion": "O 96%; stretches Se–O symmetrically"}, {"frequency_cm-1": 947, "symmetry": "B3g", "area_percent_of_strongest": "<1", "kinetic_energy_and_motion": "O 98%; stretches Ta–O"}], "optical_modes_by_where_symmetry_allows_them": {"Raman": "8Ag + 8B1g + 5B2g + 6B3g", "infrared": "9B1u + 11B2u + 9B3u", "neither Raman nor infrared": "7Au"}, "mean_electronic_permittivity": 4.36}, "structure": {"cell": {"a": 10.675, "b": 7.766, "c": 7.28}, "sites": [["Ag", "4a", 0, 0, 0], ["Ta", "4b", 0, 0.5, 0], ["Se", "8g", 0.2128, 0.2368, 0.25], ["O", "4c", 0, 0.5838, 0.25], ["O", "8g", 0.1469, 0.0425, 0.25], ["O", "16h", 0.1317, 0.3291, 0.0656]], "relaxed_in": "r²SCAN+rVV10", "starting_structure": "a measured one from the Crystallography Open Database"}, "ground_state": {"method": "r²SCAN+rVV10", "program": "dft", "energy_above_hull_meV_per_atom": 0, "magnetic_order": "none"}, "notes_on_the_results": {"notes": ["Its lines under 50 cm⁻¹ aren't counted among the strongest, in the shares or in the efficiencies. They lie close to the laser's own line, and their areas go nearly as the inverse square of an unsure frequency. As calculated, and in percent of the strongest line above 50 cm⁻¹, the area is 34 at 48 cm⁻¹.", "In the vibration at 796 cm⁻¹, with the largest move of an atom taken as 0.1 Å, the first-order changes of length include −0.03 to +0.12 Å for Se–O (1.66 to 1.75 Å long, and changing most at 1.66), 0.00 to +0.03 Å for Ta–O (1.93 to 1.99 Å long, and changing most at 1.99) and −0.04 Å for Ag–O (2.42 Å long).", "For the three strongest lines above 50 cm⁻¹, the sites with at least 15% of the kinetic energy are: O2 (72%) and Se (15%) in the Ag line at 796 cm⁻¹; O2 (66%) and O3 (21%) in the B1g line at 117 cm⁻¹; Se (51%) and O2 (40%) in the Ag line at 213 cm⁻¹. An element's sites are numbered in the structure's order.", "With a least direct gap of only 2.51 eV in r²SCAN+rVV10, the Raman strengths are rough, and in our test a gap of 1.2 eV gave ZnO the wrong strongest line. They grow fast as a gap narrows, so any error in the gap shows in them, and a laser of 2.33 eV that is near the real gap, or above it, gives other strengths, by resonance.", "Its harmonic spectrum, by frozen waves, leaves it unsettled whether any mode is imaginary. The lowest came out at 11i cm⁻¹ at q = (0, 2/3, 0)."]}, "run_times": {"this_property": ["r²SCAN+rVV10 finite-difference Γ-point phonons with their ground state (22 atoms, 48 k-points): 2.1 min on 16 vCPUs (AMD EPYC).", "r²SCAN DFPT permittivity and Born charges with their ground state (22 atoms, 48 k-points, further k-points of its own for the field's response): 30 s on 16 vCPUs (AMD EPYC).", "r²SCAN DFPT Raman tensors and χ⁽²⁾ with their ground state (22 atoms, 4×4×4 k-mesh, further k-points of its own for the field's response): 2.1 min on 16 vCPUs (AMD EPYC).", "Together these used 77 vCPU-minutes."]}}